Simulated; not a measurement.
{"formula": "Sc3Co8Sn", "space_group": "P3m1", "property": "magnetic moments under pressure", "method": {"name": "r²SCAN, from cells of slightly less and more volume with the shape and atoms relaxed, at 0 K", "program": "dft", "known_error": "In our tests of r²SCAN on three strongly magnetic metals, the net moment's fall with pressure was within 12% of the measured one in two of them, but three times too small in YFe₂, and in 29 crystals whose d ln m/d ln V was 1 or more, another meta-GGA found no magnetic order in half, and typically differed by a factor of two in the rest."}, "notes": ["The values leave out spin–orbit coupling.", "The remaining notes are on the crystal's structure and ground state.", "r²SCAN puts the magnetic metals Cr, Fe and Co too low in energy beside many of their compounds, so one that has been made can seem unstable, most of all where that element is among its competing phases.", "r²SCAN can give a metal moments that are too large, or that the real one lacks, and can choose the wrong order."], "caution": "The crystal's structure or ground state is in some doubt; see the notes after the results.", "structure": {"cell": {"a": 4.851, "c": 8.113}, "sites": [["Sc", "1a", 0, 0, 0], ["Sc", "1a", 0, 0, 0.3778], ["Sc", "1b", "1/3", "2/3", 0.5127], ["Co", "1c", "2/3", "1/3", 0.435], ["Co", "1c", "2/3", "1/3", 0.9442], ["Co", "3d", 0.4983, 0.5017, 0.1924], ["Co", "3d", 0.8346, 0.1654, 0.6883], ["Sn", "1b", "1/3", "2/3", 0.8811]], "relaxed_in": "r²SCAN", "starting_structure": "a calculated one from the Alexandria database"}, "values": {"log_moment_slope_with_log_volume": 0.77, "hydrostatic_bulk_modulus_GPa": 143}, "ground_state": {"method": "r²SCAN", "program": "dft", "energy_above_hull_meV_per_atom": 27, "magnetic_order": "ferromagnetic"}, "notes_on_the_results": {"notes": ["With 2% less and more volume (steps of 0.02 in ln V), and the shape and atoms relaxed, in the same magnetic order, the pressure changes by +2.99 and −2.72 GPa, which is a bulk modulus of 143 GPa. Each 1% of volume changes a by 0.32% and c by 0.37%.", "The integral of the spin density's size, which is 1.42 μB per atom, changes by −1.57% when squeezed and by +1.53% when stretched, so d ln m/d ln V is 0.77. The net moment changes by −0.103 and +0.113 μB per formula unit.", "The remaining notes are on the crystal's structure and ground state.", "In its magnetic order, a distortion strains the crystal by up to 0.5% and shifts atoms by up to 0.04 Å, which is averaged out in the structure that is given."]}, "run_times": {"this_property": ["r²SCAN relaxation in a fixed cell, 9 runs (12 atoms, 504 k-points, spin-polarised): from 81 s (3 steps) to 5.5 min (5 steps) on 16 vCPUs (AMD EPYC), summing to 21 min."]}}